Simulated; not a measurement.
{"formula": "ScTi2Pd2In3", "space_group": "Amm2", "property": "magnetic ordering temperature, exchange couplings and magnons", "method": {"name": "r²SCAN linear response, with a classical Monte Carlo", "program": "The DFT code and UppASD 6.0.2"}, "notes": ["The spins are turned slightly, with all the electrons free to relax, and the energy is mapped on E = −Σ J e·e over pairs of unit vectors, so a positive J favours parallel spins.", "The model leaves out anisotropy, which can hold a collinear order against a small gain.", "The Curie–Weiss temperature is much rougher than an ordering temperature, and can have the wrong sign where couplings compete.", "A coupling's neighbours are the number of such pairs that an atom of its first site has, on average.", "The remaining notes are on the crystal's structure and ground state.", "r²SCAN can give a metal moments that are too large, or that the real one lacks, and can choose the wrong order."], "caution": "Some of these results are doubtful; see the notes after them.", "structure": {"cell": {"a": 3.151, "b": 12.81, "c": 7.453}, "sites": [["Sc", "2a", 0, 0, 0], ["Ti", "4d", 0, 0.2037, 0.3789], ["Pd", "4e", 0.5, 0.1679, 0.0843], ["In", "2b", 0.5, 0, 0.3536], ["In", "4e", 0.5, 0.1218, 0.7022]], "relaxed_in": "r²SCAN", "starting_structure": "a calculated one from the Open Quantum Materials Database"}, "values": {"neel_temperature_K": 117, "mean_field_temperature_K": 198, "curie_weiss_temperature_K": 145, "model_keeps_the_order": false, "magnon_bandwidth_meV": null, "mean_spins_with_what_they_induce_μB": {"Ti": 0.83}, "chief_couplings": [{"pair": "Ti–Ti", "distance_Å": 3.15, "neighbours": 2, "spins": "parallel", "J_meV": 15.5}, {"pair": "Ti–Ti", "distance_Å": 3.91, "neighbours": 2, "spins": "opposed", "J_meV": -0.43}, {"pair": "Ti–Ti", "distance_Å": 5.02, "neighbours": 4, "spins": "opposed", "J_meV": 0.9}, {"pair": "Ti–Ti", "distance_Å": 5.22, "neighbours": 1, "spins": "opposed", "J_meV": -2.4}, {"pair": "Ti–Ti", "distance_Å": 6.1, "neighbours": 2, "spins": "opposed", "J_meV": -3.3}, {"pair": "Ti–Ti", "distance_Å": 6.3, "neighbours": 2, "spins": "parallel", "J_meV": 2.5}, {"pair": "Ti–Ti", "distance_Å": 7.41, "neighbours": 2, "spins": "parallel", "J_meV": 1.7}, {"pair": "Ti–Ti", "distance_Å": 7.41, "neighbours": 6, "spins": "67% opposed", "J_meV": -0.1}, {"pair": "Ti–Ti", "distance_Å": 7.59, "neighbours": 1, "spins": "opposed", "J_meV": 1.2}]}, "ground_state": {"method": "r²SCAN", "program": "dft", "energy_above_hull_meV_per_atom": 33, "magnetic_order": "antiferromagnetic"}, "notes_on_the_results": {"notes": ["In this calculation it is a metal.", "All of one atom's couplings add up to: Ti +51.2 meV. In such a sum each counts as positive where it favours this order. The model fades them out between 12 and 24 Å, and each sum is of the faded ones, though the chief couplings are given whole. In the model, parallel spins lie 6.8 meV per spin above this order, with the structure held.", "Cooled in UppASD, the model ends in a spiral or canted state, 0.04 meV per spin below this order. That gain is 0.2% of the cooled state's energy. In that state the Ti–Ti pairs at 5.02 Å that are opposed in this order have a mean cosine of −0.79, and the Ti–Ti pairs at 7.59 Å that are opposed in this order have a mean cosine of −0.38.", "In a classical Monte Carlo (UppASD) the cooled state orders at 117 K, against 198 K in mean field. That state isn't the collinear order that was calculated, but is nearly level with it and has no net moment either, so its temperatures are taken for the crystal's. Moments this small change their size as they turn, which the model leaves out, so the temperatures may be wrong by a factor of two or more.", "The response is on a k-mesh of 784 points, with a smearing of 0.1 eV.", "A metal's distant couplings converge slowly. In our test on 142 metals of up to 16 atoms, by the force theorem, a k-mesh 1.5 times as fine, with the couplings faded out by 36 Å, changed the mean-field temperature by a median 1%. It changed those stiffnesses and magnon speeds that we would give as values by a median 3%, and one in ten by over 14%, and it reversed the order's stability against small turns in 9 of the metals."]}, "run_times": {"this_property": ["r²SCAN single point (8 atoms, 120 k-points, spin-polarised, light settings): 18 s on 4 vCPUs (AMD EPYC).", "r²SCAN single point with exchange couplings (8 atoms, 784 k-points, spin-polarised): 16 min on 16 vCPUs (Intel Xeon).", "UppASD, classical Heisenberg Monte Carlo temperature scan with the model's ground state (2 spins and 780 couplings per cell, supercells of some thousands of spins): 20 min on 2 vCPUs (AMD EPYC).", "Together these used 5.0 vCPU-hours."]}}